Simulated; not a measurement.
{"formula": "La2Pd4Al3Sn", "space_group": "P-4m2", "property": "Bader charges", "method": {"name": "r²SCAN, with Bader's analysis of the density", "program": "our DFT code", "known_error": "In our tests on over 100 crystals, our DFT code's and VASP's mean charges of an element differed by 0.01 e in the median, and by about 0.3 e at most, in perchlorates, where our DFT code's match a calculation with all the electrons."}, "notes": ["Sites are numbered by element in the order of the structure's list, and are given only where an element's atoms differ by 0.05 e or more.", "A Bader charge is not an oxidation state: in a salt it's usually smaller, and in an alloy it also counts how the atoms share the space.", "Our own script averages the atoms' charges, and gives any maximum of the density on a bond between two like atoms of a non-metal or metalloid to those atoms.", "Electrons between the atoms, as in an electride, count as an atom's unless the density has a maximum there.", "The values leave out spin–orbit coupling."], "structure": {"cell": {"a": 4.479, "c": 10.191}, "sites": [["La", "2g", 0, 0.5, 0.2438], ["Pd", "1a", 0, 0, 0], ["Pd", "1b", 0.5, 0.5, 0], ["Pd", "2g", 0, 0.5, 0.6407], ["Al", "1c", 0.5, 0.5, 0.5], ["Al", "2g", 0, 0.5, 0.8851], ["Sn", "1d", 0, 0, 0.5]], "relaxed_in": "r²SCAN", "starting_structure": "a calculated one from the Alexandria database"}, "values": {"mean_charges_e": {"La": 1.59, "Pd": -1.82, "Al": 1.36, "Sn": 0.01}, "charges_of_unlike_sites_e": {"Pd1": -1.72, "Pd2": -1.72, "Pd3": -1.92, "Al1": 1.12, "Al2": 1.48}, "mean_basin_volumes_Å3": {"La": 22.3, "Pd": 26.7, "Al": 10.4, "Sn": 22.0}}, "ground_state": {"method": "r²SCAN", "program": "our DFT code", "energy_above_hull_meV_per_atom": 44, "magnetic_order": "none"}, "run_times": {"this_property": ["Our DFT code, r²SCAN single point with Bader charges (10 atoms, 432 k-points): 44 s on 4 vCPUs (AMD EPYC)."]}}